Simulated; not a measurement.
{"film": "amorphous In–Ga–Zn oxide (In:Ga:Zn = 2:1:1)", "defect": "a proton", "series": "Protons in whole cells of amorphous In–Ga–Zn oxides, from film to film", "method": "Plane-wave PAW DFT in our DFT code, at the one k-point (¼, ¼, ¼) and at the film's own fixed lattice. r²SCAN found the structures, with the middle of a smooth cutoff at 330 eV in the searches and then at 540 eV. HSE06, DD-PBE0 and HISS are single points at those structures, at 510 eV. DD-PBE0 has 1/ε∞ = 0.267 of exact exchange, by the film's calculated ε∞, and HISS is a double range-separated hybrid. An even number of electrons was relaxed without spin, and then tested for a lower magnetic state in r²SCAN, but not in the hybrids. \"HSE06, relaxed\" has each structure converged again in HSE06. The search alone was at the k-point (½, ½, ½). A site is named by the metals about its O in the perfect film. The proton was relaxed from three starts on every O, and from more on the lower ones, with no anneal of the film. The hydride was relaxed in holes throughout the cell, and again about the lowest. A minimum or a hop wasn't kept if its atoms that move over 0.5 Å are 20 or more, and form a chain across the cell, and so join their own images. A glass can relax for good when it's disturbed. So at low or limiting minima the defect was undone and the film relaxed, and any gain of over 0.05 eV was added back there, and at each minimum that is nearer to that film than to the first. That test can miss a gain, so a low site may still owe some of its depth to one. It can also find a gain that a form hadn't taken, which puts that form too high. At −1, H was also searched throughout the cell as a hydroxyl beside two electrons that metals trap, mostly by drawing two metals together as the O between them made way. That search was at (¼, ¼, ¼), and passed over any form whose undoing left the glass itself lower. Each such form has its own correction for images. It had no hops, so how fast it arises is unknown. Hops between those minima were then tried in rounds, the likeliest to carry the flow first, by nudged elastic bands or from guessed saddles, and each saddle was converged and relaxed down both sides. It gets the lesser of their gains, and lies no lower than either. A converged elastic band also joins its own ends, at its top, and a low one that failed to was run longer, with twice the images. A band can step over a narrow saddle or a gain, or pass through a minimum or a hop that spans the cell, and so may join its ends too low. The search paired only minima whose O lie within 3.5 Å in the perfect film, and tried at most two hops between two O. But the film can shift two O together, so a last stage also allowed pairs whose O lie further apart, and any hop that was guessed to be low. It tried those that were likely to lower the way across, in up to six rounds. The long-range barrier is the top of the lowest way that was found from a site to its own periodic image, over the cell's lowest site, without the zero-point energy. The diffusivity D is that of one defect in equilibrium on the whole periodic network, as the mean of three axes. The search aims at the lowest way in any direction, so D is often that of one channel, which repeats from cell to cell. Rates are from harmonic transition-state theory with quantum modes and no thermal expansion, times Skodje and Truhlar's tunnelling factor for a parabolic barrier. A prefactor is one saddle's rate divided by exp(−barrier/kT), so it includes the zero-point energy, which the barrier leaves out. Every method's rate has r²SCAN's prefactor, in which any other mode within 15 cm⁻¹ of zero counts as 15. The modes are the whole cell's, at the search's settings. A site's share of the time includes its vibrations' free energy, and a rate from the lowest site counts only for that site's share. Only the sites and saddles that matter most were converged at 540 eV, and have their own hybrids and modes. The rest keep the search's energies, moved as those moved on average, though a hybrid can reorder them by a few tenths of an eV. A linear fit of ours, of the hybrids' energies to interatomic distances, then picked any further minima of charge +1 that a hybrid might put under the lowest, and up to three of those were converged too. One was passed over if it lay in another relaxed film, or if its own or a neighbour's undoing showed a gain in r²SCAN, or by that fit one of over half its depth in a hybrid. No value is the fit's. It also picked saddles to converge, where their assumed heights made a hybrid's way across seem too low or too high. A step's free energy is never taken as lower than that of either end. Where unconverged minima more than halved D in that way, the weightiest were converged too. A missed hop would make D too low, and a missed deeper site too high. A real film also has rarer and deeper sites than one cell, and other defects that trap, so fewer defects should move more slowly there. A formation energy has the Fermi level at the same method's conduction edge, with the atoms at rest, counts O from ½O₂ and H from ½H₂, and has Kumagai and Oba's correction for a charge's images, as the mean over the cell's converged structures at that charge. The level is the Fermi level at which the lowest forms that were found at the two charges tie, wherever they lie in the cell. It's counted from that edge, so one in the gap is negative. D at the edge is for the Fermi level at the conduction edge, if the proton freely becomes the cell's lowest hydride or, where that was searched, its lowest hydroxyl beside two trapped electrons, which are assumed not to move. It counts H's own three modes in each. A hydride can in fact hop, which may raise it by several decades where the (+1/−1) level is in the gap, while a lower form at −1 would lower it. In, Ga and Zn count as bonded to O within 2.65, 2.35 and 2.5 Å, and to H within 2.45, 2.2 and 2.25. A bond to O is broken or made if it passes that by 0.15 Å on both sides.", "film's_making": "The film is modelled by 8 cubic, periodic and stoichiometric cells of 171 atoms, with no surface and no hydrogen of their own. A learned potential cooled each from a melt, at 10 K/ps from 1,900 to 700 K, at no pressure. r²SCAN relaxed the cells to zero pressure, though a cube keeps a shear stress of about 1 GPa, and aged them: it put a vacancy (neutral, and +2) or a proton at each O, or a hydride beside each metal atom, relaxed, undid that and relaxed again, and kept any form that was over 0.04 eV lower with no O–O or metal–metal bond. A wider search can still find lower ones. A sputtered or ALD film isn't made so, and its structure may differ.", "known_errors": "In six cells of different compositions, r²SCAN's search went on with more starts at every O and about 70% more hops, but within its limits on which minima it pairs. That moved the barrier by at most 0.04 eV (3%), and D at 300 °C by at most 0.4 of a decade. An anneal by a learned potential, of 32 ps at up to 900 K, then led to a deeper site in two, by 0.12 and 0.18 eV (9 and 15% of the barrier, and about a decade in D), or in all six, by up to 0.5, if changes that span the cell count. In 14 cells the lowest site and the two weightiest saddles were converged again in a cell eight times as large, in r²SCAN at the lower cutoff and with no new search. The heights of 27 saddles moved by 0.12 eV (root mean square; 9% of the mean barrier), and by up to 0.3, while 1 didn't converge. None of those cells was of lowered density. Some of a site's depth in a hybrid may be a gain of the film's that r²SCAN lacks. The remaining tests were of single hops in such films. At the full cutoff and with opposite finite differences, 12 hops' r²SCAN prefactors moved by 0.08 of a decade (root mean square; 20%), but the harmonic approximation itself wasn't tested. At the same structures, 31 r²SCAN barriers differed in VASP by 0.05 eV (root mean square; 6%). Against the RPA at the same structures, 36 barriers of defects with H were on average 12% lower in r²SCAN, and 7 to 8% in HSE06 and DD-PBE0, while HISS's scattered by 12%. For 24 of bare vacancies, the root mean square difference was 5% in HSE06 and DD-PBE0, 10% in r²SCAN and 14% in HISS.", "lab_check": "For H⁺ in crystalline In₂O₃, HSE06's diffusivity at 450 °C was 6 times the measured one, within our bar of 30 times, but its activation energy was 44% (0.21 eV) too high, which misses our bar of 25%. In amorphous InGaZnO₄, HSE06's diffusivity (a geometric mean of eight cells) was off from four measured ones by a factor of 12 (from the logarithms' root mean square), within the bar of 30, being about 12 times too low at 100 °C and 19 times too high at 400. Its activation energy was 54% (0.44 eV) over the slope through those four, which misses the bar of 25%, and the other methods' were 46 to 68% over. The search was widened after the first comparison, in which HSE06 had a factor of 14 and 61%. The four are from one study, by way of a later paper's figure, of films rich in H whose ratio we took to be 1:1:1, and don't lie on one line: deuterium's slope up to 200 °C is 0.89 eV, and H's from 300 °C is 1.29. In crystalline ZnO, where we set no bar as measured slopes disagree, HSE06's diffusivity at 300 °C was about 85 times two measured ones, which traps may lower. Models of films' anneals and transistors' drift that were built on like calculations have missed their tests against measurements.", "cell": {"name": "cell 1", "atoms": "In36 Ga18 Zn18 O99", "side_Å": 13.07, "film's_density_g/cm³": 6.1, "defects_per_cm³": "4e+20"}, "search": "444 relaxations and 365 tried hops (5 of them in the last stage) gave 314 minima and 299 saddles that were kept. Of those, 7 sites and 14 tops were converged at 540 eV and kept, which in r²SCAN at 300 °C have 93% of the defect's time and 72% of the resistance. The main ones are given.", "lowest_sites": [{"site": "O 147 (In4)", "hydrogen": [{"nearest_O_Å": 1.001, "next_O_Å": 1.65, "between_those_O_Å": 2.61, "nearest_O's_metals": "In at 2.10 Å (6 O), In at 2.17 Å (5 O), In at 2.48 Å (6 O)", "Bader_charge_e": 0.63}], "film's_change": {"furthest_move": "In by 0.34 Å", "bonds_broken": "1 In–O"}, "over_the_lowest_eV": {"r²SCAN": 0.0, "HSE06": 0.0, "DD-PBE0": 0.0, "HISS": 0.0, "HSE06, relaxed": 0.0}, "share_of_the_defect's_time_in_r²SCAN": {"100 °C": "84%", "400 °C": "35%"}}, {"site": "O 150 (In2Ga)", "hydrogen": [{"nearest_O_Å": 0.981, "next_O_Å": 1.89, "between_those_O_Å": 2.86, "nearest_O's_metals": "Ga at 2.03 Å (5 O), In at 2.15 Å (6 O)", "Bader_charge_e": 0.59}], "film's_change": {"furthest_move": "In by 0.43 Å", "bonds_broken": "1 In–O", "bonds_made": "1 Ga–O"}, "over_the_lowest_eV": {"r²SCAN": 0.11, "HSE06": 0.06, "DD-PBE0": 0.05, "HISS": 0.0, "HSE06, relaxed": 0.06}, "share_of_the_defect's_time_in_r²SCAN": {"100 °C": "3%", "400 °C": "7%"}}], "lowest_way_across_in_r²SCAN": {"steps": 15, "sites": "O 168 (Ga2Zn), O 131 (In2Ga), O 137 (GaZn2), O 170 (In2Zn), O 136 (InGaZn), O 128 (InGaZn), O 168 (Ga2Zn)"}, "limiting_steps": [{"step": "the proton moves to another O", "top": "a saddle", "sites": ["InGaZn", "Ga2Zn"], "H_moves_Å": 2.42, "film's_change": {"furthest_move": "Zn by 0.44 Å"}, "hydrogen": [{"nearest_O_Å": 1.162, "next_O_Å": 1.27, "between_those_O_Å": 2.37, "nearest_O's_metals": "Ga at 1.91 Å (5 O), Ga at 1.91 Å (6 O), Zn at 2.28 Å (5 O)", "Bader_charge_e": 0.59}], "atoms_within_3.5_Å_of_the_moving_H_xyz": "H 0.00 0.00 0.00; O -0.20 0.36 1.09; O 0.21 -0.89 -0.88; Ga -0.54 -1.53 1.04; In 1.92 0.27 -1.21; Ga -0.90 2.05 0.54; O 0.60 1.98 -1.08; O -2.46 1.37 -0.54; O 2.78 0.18 0.80; Zn -0.30 -0.84 -2.79; O 1.07 -2.44 1.23; Zn 1.65 1.22 2.09; O -2.17 -2.00 0.25; O 0.72 2.85 1.40; In -3.17 -0.64 -0.90; O 1.08 0.42 -3.28; O -1.33 -1.73 2.73", "imaginary_wavenumber_cm⁻¹": 679, "over_the_lowest_site_eV": {"r²SCAN": 1.18, "HSE06": 1.21, "DD-PBE0": 1.22, "HISS": 1.3, "HSE06, relaxed": 1.21}, "prefactor_from_r²SCAN's_lowest_site_THz": {"100 °C": 2100.0, "200 °C": 1100.0, "300 °C": 720.0, "400 °C": 550.0}, "share_of_the_network's_resistance_in_r²SCAN": {"100 °C": "40%", "400 °C": "9%"}, "sets_the_barrier_in": ["r²SCAN"]}, {"step": "the proton turns on its O", "top": "a saddle", "sites": ["Ga2Zn"], "H_moves_Å": 1.94, "film's_change": {"furthest_move": "Zn by 0.28 Å"}, "hydrogen": [{"nearest_O_Å": 0.973, "next_O_Å": 1.99, "between_those_O_Å": 2.94, "nearest_O's_metals": "Ga at 1.94 Å (5 O), Ga at 1.97 Å (6 O)", "Bader_charge_e": 0.56}], "atoms_within_3.5_Å_of_the_moving_H_xyz": "H 0.00 0.00 0.00; O -0.97 0.05 0.03; O 1.93 -0.04 -0.45; Zn 1.38 1.45 0.67; Ga -1.24 -1.79 -0.52; Ga -1.58 1.69 -0.88; O 0.04 2.65 0.03; In 1.03 -0.08 -2.47; O -0.56 -1.38 -2.27; O 0.41 -2.69 -0.16; O 0.55 0.02 2.74; O -0.22 1.66 -2.36; O -1.99 -2.11 1.25; In -1.29 -1.01 2.84; Zn 2.90 -1.49 0.47", "imaginary_wavenumber_cm⁻¹": 44, "over_the_lowest_site_eV": {"r²SCAN": 0.99, "HSE06": 1.04, "DD-PBE0": 1.05, "HISS": 1.1, "HSE06, relaxed": 1.05}, "prefactor_from_r²SCAN's_lowest_site_THz": {"100 °C": 11.0, "200 °C": 12.0, "300 °C": 13.0, "400 °C": 14.0}, "share_of_the_network's_resistance_in_r²SCAN": {"100 °C": "30%", "400 °C": "20%"}}, {"step": "the film rearranges about the defect", "top": "a saddle", "sites": ["In2Ga"], "H_moves_Å": 1.08, "film's_change": {"furthest_move": "Ga by 1.11 Å", "move_over_0.5_Å": "1 Ga, 1 O and 1 In", "bonds_broken": "1 In–O and 1 Ga–O", "bonds_made": "2 Ga–O"}, "hydrogen": [{"nearest_O_Å": 0.967, "next_O_Å": 2.25, "between_those_O_Å": 3.08, "nearest_O's_metals": "In at 2.10 Å (5 O), In at 2.12 Å (5 O)", "Bader_charge_e": 0.59}], "atoms_within_3.5_Å_of_the_moving_H_xyz": "H 0.00 0.00 0.00; O -0.55 -0.62 0.50; O 0.89 2.06 0.07; O 2.19 -0.48 -0.27; O 0.14 0.66 -2.17; Ga -0.53 2.02 -1.08; Ga 1.02 -1.79 -1.35; In -0.24 -0.43 2.59; In -2.22 -1.54 -0.38; Zn 2.37 0.98 1.01; O -2.26 1.65 -0.59; O -0.72 -2.00 -2.08; In 2.27 0.75 -2.03; O 1.34 -2.97 0.00; O 1.75 0.32 2.75; O -1.77 0.97 2.78", "imaginary_wavenumber_cm⁻¹": 116, "over_the_lowest_site_eV": {"r²SCAN": 1.06, "HSE06": 1.15, "DD-PBE0": 1.16, "HISS": 1.23, "HSE06, relaxed": 1.15}, "prefactor_from_r²SCAN's_lowest_site_THz": {"100 °C": 260.0, "200 °C": 260.0, "300 °C": 270.0, "400 °C": 280.0}, "share_of_the_network's_resistance_in_r²SCAN": {"100 °C": "13%", "400 °C": "11%"}}, {"step": "the proton moves to another O", "top": "a saddle", "sites": ["GaZn2", "In2Ga"], "H_moves_Å": 1.63, "film's_change": {"furthest_move": "Zn by 0.88 Å", "move_over_0.5_Å": "1 Zn and 1 O", "bonds_broken": "1 Ga–O and 2 Zn–O", "bonds_made": "2 Zn–O"}, "hydrogen": [{"nearest_O_Å": 1.23, "next_O_Å": 1.24, "between_those_O_Å": 2.46, "nearest_O's_metals": "Ga at 1.87 Å (4 O), Zn at 1.97 Å (3 O), Zn at 2.40 Å (4 O)", "Bader_charge_e": 0.6}], "atoms_within_3.5_Å_of_the_moving_H_xyz": "H 0.00 0.00 0.00; O 0.45 1.15 -0.07; O -0.45 -1.15 -0.02; Ga -0.71 1.31 -1.53; In -0.32 -1.10 2.14; O 0.15 0.03 -2.56; Ga 0.70 -2.00 -1.46; O 2.28 -1.02 -0.67; Zn 2.50 0.22 0.75; O -2.40 0.84 -0.99; O 1.68 -0.38 2.40; O -1.80 0.35 2.39; Zn 0.85 2.82 0.89; In -2.33 -2.05 -0.75; In -3.19 0.59 0.91; In 2.31 0.07 -2.48", "imaginary_wavenumber_cm⁻¹": 986, "over_the_lowest_site_eV": {"r²SCAN": 1.14, "HSE06": 1.22, "DD-PBE0": 1.24, "HISS": 1.36, "HSE06, relaxed": 1.23}, "prefactor_from_r²SCAN's_lowest_site_THz": {"100 °C": 30000.0, "200 °C": 11000.0, "300 °C": 6600.0, "400 °C": 4600.0}, "share_of_the_network's_resistance_in_r²SCAN": {"100 °C": "1%", "400 °C": "3%"}, "sets_the_barrier_in": ["HSE06", "DD-PBE0", "HSE06, relaxed"]}, {"step": "the proton turns on its O", "top": "a saddle", "sites": ["InGaZn"], "H_moves_Å": 1.44, "film's_change": {"furthest_move": "In by 0.75 Å", "move_over_0.5_Å": "1 In", "bonds_broken": "1 In–O"}, "hydrogen": [{"nearest_O_Å": 0.961, "next_O_Å": 2.21, "between_those_O_Å": 2.95, "nearest_O's_metals": "Ga at 1.86 Å (4 O), Zn at 1.94 Å (4 O)", "Bader_charge_e": 0.57}], "atoms_within_3.5_Å_of_the_moving_H_xyz": "H 0.00 0.00 0.00; O 0.60 0.46 -0.59; O -1.09 0.63 1.82; O 0.52 -1.97 0.89; Zn -0.02 -0.08 -2.35; Ga 1.29 2.03 0.12; In 0.70 -0.36 2.30; O -1.86 -0.73 -1.40; In -2.43 -0.43 0.68; O 1.65 1.56 1.83; In 1.46 -2.62 -0.87; O 0.14 -2.07 -2.48; O -1.31 2.20 -2.26", "imaginary_wavenumber_cm⁻¹": 227, "over_the_lowest_site_eV": {"r²SCAN": 1.18, "HSE06": 1.25, "DD-PBE0": 1.26, "HISS": 1.34, "HSE06, relaxed": 1.24}, "prefactor_from_r²SCAN's_lowest_site_THz": {"100 °C": 30.0, "200 °C": 33.0, "300 °C": 36.0, "400 °C": 38.0}, "share_of_the_network's_resistance_in_r²SCAN": {"100 °C": "0%", "400 °C": "1%"}, "sets_the_barrier_in": ["HISS"]}], "long-range_barrier_eV": {"r²SCAN": 1.18, "HSE06": 1.22, "DD-PBE0": 1.24, "HISS": 1.34, "HSE06, relaxed": 1.23}, "its_range_across_methods": {"eV": 0.16, "percent_of_their_mean": 13}, "that_barrier_plus_the_lowest_site's_formation_energy_eV": {"r²SCAN": -0.06, "HSE06": 0.13, "DD-PBE0": 0.5, "HISS": 0.54, "HSE06, relaxed": 0.17}, "level_(+1/−1)_between_the_lowest_forms,_with_H⁻_alone_at_−1,_from_the_conduction_edge_eV": {"r²SCAN": 1.09, "HSE06": 0.92, "DD-PBE0": 0.54, "HISS": 0.49, "HSE06, relaxed": 0.88}, "that_level_with_the_lower_of_H⁻_and_a_hydroxyl_beside_two_trapped_electrons_eV": {"r²SCAN": 0.76, "HSE06": 0.57, "DD-PBE0": 0.21, "HISS": 0.29, "HSE06, relaxed": 0.54}, "methods_agree_on_that_one's_sign": true, "diffusivity": {"100 °C": {"log10_of_D_in_cm²/s": {"r²SCAN": -15.1, "HSE06": -15.9, "DD-PBE0": -16.0, "HISS": -17.2, "HSE06, relaxed": -15.9}, "range_in_decades": 2.1, "log10_of_D_at_the_edge": "the same", "proton's_over_deuteron's_in_r²SCAN": 2.0}, "200 °C": {"log10_of_D_in_cm²/s": {"r²SCAN": -12.2, "HSE06": -12.8, "DD-PBE0": -12.9, "HISS": -13.9, "HSE06, relaxed": -12.8}, "range_in_decades": 1.7, "log10_of_D_at_the_edge": "the same", "proton's_over_deuteron's_in_r²SCAN": 1.6}, "300 °C": {"log10_of_D_in_cm²/s": {"r²SCAN": -10.3, "HSE06": -10.8, "DD-PBE0": -10.9, "HISS": -11.7, "HSE06, relaxed": -10.8}, "range_in_decades": 1.4, "log10_of_D_at_the_edge": "the same", "proton's_over_deuteron's_in_r²SCAN": 1.5}, "400 °C": {"log10_of_D_in_cm²/s": {"r²SCAN": -9.0, "HSE06": -9.4, "DD-PBE0": -9.5, "HISS": -10.2, "HSE06, relaxed": -9.4}, "range_in_decades": 1.2, "log10_of_D_at_the_edge": "the same", "proton's_over_deuteron's_in_r²SCAN": 1.4}}, "Arrhenius_fit_of_D": {"activation_energy_eV": {"r²SCAN": 1.02, "HSE06": 1.08, "DD-PBE0": 1.09, "HISS": 1.18, "HSE06, relaxed": 1.08}, "log10_of_D0_in_cm²/s": {"r²SCAN": -1.3, "HSE06": -1.3, "DD-PBE0": -1.3, "HISS": -1.4, "HSE06, relaxed": -1.3}}, "notes": ["The defect was undone at 36 minima of charge +1, and the film gained under 0.05 eV at each."], "run_times": ["rough r²SCAN relaxations of a search, in our DFT code, 4 runs (171 atoms): 58 to 163 s each on 8 vCPUs (AMD EPYC, Intel Xeon).", "rough r²SCAN searches for saddles, from guesses or nudged elastic bands, with their descents, in our DFT code, 120 runs (172 atoms): 34 to 158 s each on one H200.", "rough r²SCAN relaxations of a search, in our DFT code, 38 runs (171 atoms): 8 to 20 s each on one H200.", "rough r²SCAN searches for saddles, from guesses or nudged elastic bands, with their descents, in our DFT code, 5 runs (172 atoms): 181 to 1,013 s each on 8 vCPUs (AMD EPYC, Intel Xeon).", "r²SCAN relaxation and single point, in our DFT code, 7 runs (172 atoms): 13 to 20 s each on one H200.", "single points in HSE06, DD-PBE0, HISS, with the search for lower states, in our DFT code, 17 runs (172 atoms): 39 to 71 s each on one H200.", "HSE06 relaxation and single point, in our DFT code, 7 runs (172 atoms): 22 to 31 s each on one H200.", "the whole cell's rough r²SCAN force constants, by finite differences, in our DFT code, 17 runs (172 atoms): 142 to 236 s each on one H200.", "r²SCAN saddle search and single point, in our DFT code, 10 runs (172 atoms): 14 to 20 s each on one H200.", "HSE06 saddle search and single point, in our DFT code, 10 runs (172 atoms): 28 to 44 s each on one H200.", "the molecule H₂ in each method, in our DFT code (2 atoms): 179 s on 8 vCPUs (AMD EPYC).", "r²SCAN saddle search and single point, in our DFT code, 4 runs (172 atoms): 322 to 379 s each on 8 vCPUs (Intel Xeon).", "single points in HSE06, DD-PBE0, HISS, with the search for lower states, in our DFT code, 4 runs (172 atoms): 40 to 59 s each on one H100.", "HSE06 saddle search and single point, in our DFT code, 4 runs (172 atoms): 28 to 38 s each on one H100.", "the whole cell's rough r²SCAN force constants, by finite differences, in our DFT code, 4 runs (172 atoms): 143 to 180 s each on one H100."]}